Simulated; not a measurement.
{"material": "Fm-3m TaN(100) on Pm-3n V₃Sb(100)", "family": "joints between two conductors", "design": {"substrate": "V3Sb", "film": "TaN Fm-3m", "fit": 1}, "method": "One abrupt interface between two stoichiometric slabs in vacuum, at 0 K, with the film strained to the substrate. Indices are on the axes of each space group's standard setting. Each crystal was relaxed beforehand in r²SCAN+rVV10 in VASP. The learned potential PET-MAD ranked its faces and endings, and with D3 chose the arrangement, and but for magnetic metals and some other magnets set the film's thinning and inner displacements and each slab's far face, which DFT holds as they are. r²SCAN+rVV10 in our DFT code (PAW, 480 eV, dipole correction) relaxed up to 6 Å on each side of the interface, and the same atoms of each slab alone, for up to three pairs of endings. The values are those of the pair with the highest work of separation less the cost of its two cuts, which is the potential's less what the bare slabs gain in DFT.", "check_against_measurements": {"summary": "The works were compared with published values for 30 pairs. The 6 pairs of solid elements, whose values rest on estimated surface energies, were 0.27 J/m² off (root mean square), but the 24 of a metal on a carbide, nitride or boride, mostly measured as liquid drops and then raised by 28% (the median by which the solid metals' calculated surface energies exceed their liquids' measured surface tensions), were 1.3 J/m² too high on average, and their differences hardly beat predicting none (1.15 against 1.26 J/m²). The work functions of 41 faces, nearly all of elements, were 0.31 eV off, and 0.11 eV too low on average. Works between other compounds, and the distance, are unchecked. About a fifth of the library was added after this comparison: most of its magnets, ordered alloys and semimetals, every crystal of over 24 atoms, and those with Pr, Nd or a noble gas.", "properties": {"work of separation": {"bar": "missed, with an error in a change of 1.18 J/m², against a bar of 0.45 and 1.44 for predicting no change", "least_change_taken_as_resolved": "1.45 J/m²"}, "contact potential": {"bar": "missed, with an error in a change of 0.41 eV, against a bar of 0.30 and 0.82 for predicting no change", "least_change_taken_as_resolved": "0.45 eV"}}}, "warnings": ["Nothing tests how far the two crystals would react in time, or whether this interface could be grown. Other faces, endings or oxygen contents can give very different values."], "substrate": {"formula": "V3Sb", "space_group": "Pm-3n", "lattice_lengths_A": [4.899, 4.899, 4.899], "face": "(100)", "cells_in_the_ending": 1, "outer_planes_before_relaxing": "V, V₂Sb at 1.2 Å, V at 2.4 Å", "on_the_relaxed_bare_face": "each element's outermost atom lies at a depth of 0.0 Å for V and 0.9 Å for Sb", "bare_work_function_eV": 3.52}, "film": {"formula": "TaN", "space_group": "Fm-3m", "lattice_lengths_A": [4.389, 4.389, 4.389], "face": "(100)", "cells_in_the_ending": 1, "outer_planes_before_relaxing": "TaN, TaN at 2.2 Å", "on_the_relaxed_bare_face": "each element's outermost atom lies at a depth of 0.0 Å for N and 0.4 Å for Ta", "note": "The lattice lengths are the unstrained crystal's, and the bare levels the strained film's.", "bare_work_function_eV": 3.17}, "fit": "5 cells of TaN(100) on 2 of V₃Sb(100), with [031] along [011], in 48.0 Å² and 100 atoms; the film is strained by −0.2% and −0.2% in the plane and +0.4% along its normal", "values": {"work_of_separation_J_per_m2": 2.99, "shortest_distance_across_A": 1.95, "contact_potential_eV": -0.35}, "standard_errors": {}, "definitions": {"work_of_separation_J_per_m2": "The energy to part the interface into two relaxed slabs, with the film still strained.", "shortest_distance_across_A": "The shortest distance between an atom of the substrate and one of the film.", "contact_potential_eV": "The film's work function less the substrate's, on the bare faces that join."}, "search": ["the learned potential PET-MAD, with D3's dispersion, relaxed 32 placings of 2 pairs of endings, and has a work of separation of 3.10 J/m² for this one", "V₃Sb ends, before relaxing and in one cell of its face, in V, V₂Sb at 1.2 Å, V at 2.4 Å", "TaN ends, before relaxing and in one cell of its face, in TaN, TaN at 2.2 Å"], "other_endings": ["in the same DFT with V₃Sb ending in V₂Sb, V at 1.2 Å, V₂Sb at 2.4 Å, which ranks 0.49 J/m² behind: contact potential −1.06 eV and work of separation 2.57 J/m², with a bare work function of 4.23 eV for V₃Sb and N–V nearest across (its joined cell's furthest atom, of Ta, moved 0.94 Å)"], "bonding": "shortest distance across 1.95 Å (N–V, the film's atom first); contacts within 1.17 times their covalent radii and 0.7 Å of both atoms' shortest: N–V 8.3 per nm² at 1.95–2.14 Å, Ta–Sb 2.1 per nm² at 2.99 Å, Ta–V 4.2 per nm² at 3.21–3.29 Å", "structure": {"cell_A": [[4.899, 4.899, 0.0], [-4.899, 4.899, 0.0], [0.0, 0.0, 38.4]], "symbols": "V V Sb V V V Sb V V V Sb V V V Sb V V V Sb V V V Sb V V V Sb V V V Sb V V V Sb V V V Sb V Ta N Ta N Ta N Ta N Ta N Ta N Ta N Ta N Ta N Ta N Ta N Ta N Ta N Ta N Ta N Ta N Ta N Ta N Ta N Ta N Ta N Ta N Ta N Ta N Ta N Ta N Ta N Ta N Ta N Ta N", "substrate_atoms": 40, "positions_from_the_learned_potential_A": [[-3.72, 4.89, 7.52], [-1.19, 4.89, 7.52], [-2.46, 7.34, 7.12], [-0.0, 2.45, 8.47], [-2.45, 6.13, 9.71], [2.45, 3.66, 9.71], [4.9, 4.9, 9.85], [-0.0, 2.45, 10.98], [-3.67, 4.9, 12.21], [-1.22, 4.9, 12.21], [2.45, 2.45, 12.21], [-0.0, 2.49, 13.45], [-2.44, 6.1, 14.61], [2.44, 3.69, 14.61], [-0.0, 9.79, 14.54], [-0.01, 2.4, 15.85], [-3.58, 4.83, 16.84], [-1.17, 5.08, 17.71], [-2.45, 7.35, 16.98], [0.22, 1.52, 18.16], [1.18, 4.89, 7.52], [3.71, 4.89, 7.52], [2.44, 7.34, 7.12], [-0.0, 7.35, 8.47], [2.45, 6.13, 9.71], [-2.45, 3.66, 9.71], [-0.0, 4.9, 9.85], [-0.0, 7.35, 10.98], [1.22, 4.9, 12.21], [3.67, 4.9, 12.21], [-2.45, 2.45, 12.21], [0.0, 7.3, 13.44], [2.44, 6.13, 14.67], [-2.45, 3.65, 14.68], [-0.0, 4.89, 14.81], [0.02, 7.39, 15.83], [1.15, 4.76, 17.63], [3.61, 4.94, 16.86], [2.46, 7.34, 17.22], [-0.18, 8.16, 18.15], [2.45, 7.31, 30.91], [-3.43, 4.37, 31.28], [-3.39, 4.4, 28.99], [-2.41, 2.44, 28.73], [2.44, 7.32, 26.51], [-3.44, 4.38, 26.73], [-3.3, 4.33, 24.5], [2.46, 7.18, 24.38], [-2.37, 2.55, 22.28], [-3.48, 4.43, 22.19], [-3.27, 4.35, 19.81], [2.47, 7.28, 20.22], [0.49, 1.43, 30.91], [-0.49, 3.39, 31.28], [-0.45, 3.42, 28.99], [0.53, 1.46, 28.73], [0.49, 1.44, 26.51], [-0.5, 3.4, 26.73], [-0.53, 3.44, 24.52], [0.53, 1.43, 24.31], [0.54, 1.51, 22.12], [-0.42, 3.45, 22.28], [-0.47, 3.44, 20.01], [0.47, 1.39, 20.09], [1.47, 4.37, 30.91], [0.49, 6.33, 31.28], [0.53, 6.36, 28.99], [1.51, 4.4, 28.73], [1.46, 4.38, 26.51], [0.48, 6.34, 26.73], [0.46, 6.29, 24.52], [1.46, 4.38, 24.18], [1.51, 4.37, 21.97], [0.54, 6.4, 22.28], [0.52, 6.26, 19.99], [1.46, 4.35, 19.63], [-0.49, 8.29, 30.91], [3.43, 5.35, 31.28], [3.47, 5.38, 28.99], [-0.45, 8.32, 28.73], [-0.49, 8.3, 26.51], [3.41, 5.36, 26.73], [3.45, 5.24, 24.53], [-0.36, 8.28, 24.26], [-0.61, 8.32, 22.11], [3.46, 5.44, 22.25], [3.33, 5.28, 19.88], [-0.38, 8.29, 20.08], [-1.47, 5.35, 30.91], [-2.45, 7.31, 31.28], [-2.41, 7.34, 28.99], [-1.43, 5.38, 28.73], [-1.47, 5.36, 26.51], [-2.46, 7.32, 26.73], [-2.38, 7.39, 24.53], [-1.47, 5.43, 24.16], [-1.43, 5.34, 21.96], [-2.44, 7.28, 22.25], [-2.42, 7.34, 19.94], [-1.43, 5.37, 19.7]], "relaxed_positions_A": [[-3.72, 4.89, 7.52], [-1.19, 4.89, 7.52], [-2.46, 7.34, 7.12], [-0.0, 2.45, 8.47], [-2.45, 6.13, 9.71], [2.45, 3.66, 9.71], [4.9, 4.9, 9.85], [-0.0, 2.45, 10.98], [-3.67, 4.9, 12.21], [-1.22, 4.9, 12.21], [2.45, 2.45, 12.21], [-0.0, 2.49, 13.45], [-2.45, 6.11, 14.64], [2.45, 3.73, 14.62], [0.0, 9.81, 14.56], [0.02, 2.41, 15.87], [-3.56, 4.88, 16.88], [-1.17, 5.07, 17.69], [-2.43, 7.39, 17.06], [0.18, 1.6, 18.22], [1.18, 4.89, 7.52], [3.71, 4.89, 7.52], [2.44, 7.34, 7.12], [-0.0, 7.35, 8.47], [2.45, 6.13, 9.71], [-2.45, 3.66, 9.71], [-0.0, 4.9, 9.85], [-0.0, 7.35, 10.98], [1.22, 4.9, 12.21], [3.67, 4.9, 12.21], [-2.45, 2.45, 12.21], [0.0, 7.33, 13.45], [2.45, 6.13, 14.68], [-2.45, 3.69, 14.64], [-0.01, 4.91, 14.78], [0.02, 7.41, 15.89], [1.13, 4.88, 17.42], [3.63, 4.96, 16.9], [2.49, 7.38, 17.16], [-0.08, 8.16, 18.25], [2.44, 7.34, 31.0], [-3.44, 4.41, 31.37], [-3.4, 4.43, 29.08], [-2.42, 2.48, 28.82], [2.44, 7.35, 26.6], [-3.45, 4.41, 26.82], [-3.28, 4.37, 24.61], [2.46, 7.18, 24.43], [-2.41, 2.62, 22.32], [-3.53, 4.39, 22.38], [-3.26, 4.42, 20.13], [2.51, 7.33, 20.22], [0.48, 1.46, 31.0], [-0.5, 3.43, 31.37], [-0.46, 3.45, 29.08], [0.52, 1.5, 28.82], [0.48, 1.48, 26.6], [-0.51, 3.43, 26.82], [-0.61, 3.5, 24.6], [0.49, 1.47, 24.44], [0.58, 1.42, 22.22], [-0.39, 3.36, 22.41], [-0.35, 3.54, 20.17], [0.46, 1.46, 20.14], [1.46, 4.4, 31.0], [0.48, 6.36, 31.37], [0.52, 6.39, 29.08], [1.5, 4.43, 28.82], [1.46, 4.42, 26.6], [0.47, 6.37, 26.82], [0.49, 6.3, 24.61], [1.36, 4.37, 24.33], [1.53, 4.41, 22.17], [0.48, 6.4, 22.33], [0.58, 6.22, 20.14], [1.45, 4.46, 19.32], [-0.5, 8.32, 31.0], [3.42, 5.38, 31.37], [3.46, 5.41, 29.08], [-0.46, 8.35, 28.82], [-0.5, 8.33, 26.6], [3.4, 5.39, 26.82], [3.41, 5.23, 24.6], [-0.31, 8.29, 24.36], [-0.65, 8.39, 22.23], [3.46, 5.52, 22.32], [3.27, 5.33, 20.07], [-0.4, 8.3, 20.18], [-1.48, 5.38, 31.0], [-2.46, 7.34, 31.37], [-2.42, 7.37, 29.08], [-1.44, 5.41, 28.82], [-1.48, 5.4, 26.6], [-2.47, 7.35, 26.82], [-2.38, 7.46, 24.6], [-1.47, 5.51, 24.26], [-1.47, 5.27, 22.1], [-2.42, 7.24, 22.3], [-2.49, 7.52, 20.04], [-1.42, 5.44, 19.78]], "largest_force_eV_per_A": 0.021}, "run_times": ["structure search with the learned potential PET-MAD and D3 (100 atoms): 171 s on 16 vCPUs (Intel Xeon).", "r²SCAN+rVV10 relaxation of a slab in our DFT code, 7 runs (40 to 100 atoms): 74 to 1,087 s each on 16 vCPUs (AMD EPYC, Intel Xeon).", "r²SCAN+rVV10 single point of a slab in our DFT code, 5 runs (40 to 100 atoms): 72 to 312 s each on 16 vCPUs (Intel Xeon)."]}